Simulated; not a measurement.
{"formula": "Y3RuBr3", "space_group": "P2_1/m", "property": "Mössbauer parameters", "of": {"nucleus": "99Ru"}, "method": {"name": "r²SCAN+rVV10", "program": "dft", "known_error": "In our tests its isomer shifts missed 11 measured ones by 0.06 mm/s on average, of a range of 1.9."}, "notes": ["The parameters are for atoms at rest. Velocities are for the γ ray of 89.4 keV. The coupling is eQVzz, for the excited level's tabulated quadrupole moment Q of +231 mb (Stone, IAEA, INDC(NDS)-0833, 2021).", "The isomer shift is against Ru metal, from the density at the nucleus by a straight line that is fitted to the measured shifts of 11 sites. Four of those are complex ions, which we calculated in salts of our own choice. We haven't compared this nucleus's calculated couplings with measured ones."], "caution": "The crystal's structure or ground state is in some doubt; see the notes after the results.", "values": {"sites": {"Ru": {"isomer_shift_mm_per_s": 0.25, "quadrupole_coupling_mm_per_s": -1.25, "Vzz_1e21_V_per_m2": -16.1, "asymmetry": 0.2, "Vzz_axis": "towards a neighbouring Y"}}}, "structure": {"cell": {"a": 8.308, "b": 4.052, "c": 11.71, "beta": 93.35}, "sites": [["Y", "2e", 0.1084, 0.25, 0.3334], ["Y", "2e", 0.1428, 0.25, 0.862], ["Y", "2e", 0.7248, 0.25, 0.8902], ["Ru", "2e", 0.056, 0.25, 0.0985], ["Br", "2e", 0.1366, 0.25, 0.6008], ["Br", "2e", 0.5683, 0.25, 0.133], ["Br", "2e", 0.6452, 0.25, 0.6326]], "relaxed_in": "r²SCAN+rVV10", "starting_structure": "a calculated one from the Alexandria database"}, "ground_state": {"method": "r²SCAN+rVV10", "program": "dft", "energy_above_hull_meV_per_atom": 7, "magnetic_order": "none"}, "notes_on_the_results": {"notes": ["By Löwdin's projections, Ru's d orbitals hold 7.52 electrons, and dxy + dx²−y² − (dxz + dyz)/2 − dz² is +0.16, with z along the axis of Vzz. These counts move charge from anions to cations, so they compare only between sites with like neighbours, and to about 0.03 electron. A positive imbalance makes Vzz more positive, but uneven p orbitals, which aren't counted, often outweigh it.", "The remaining notes are on the crystal's structure and ground state.", "Learned potentials relaxed some other structures of this formula and put them higher, and DFT didn't calculate them, so one may still be lower."]}, "run_times": {"this_property": ["r²SCAN+rVV10 single point with electric field gradients, 2 runs (14 atoms): 22 s (216 k-points) and 35 s (520 k-points) on 16 vCPUs (Intel Xeon).", "r²SCAN+rVV10 single point (14 atoms, 216 k-points): 56 s on 16 vCPUs (Intel Xeon).", "Together these used 30 vCPU-minutes."]}}